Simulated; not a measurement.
{"formula": "K2LiInAs2", "space_group": "Cmce", "property": "point defect", "of": {"defect": "In on Li's site"}, "method": {"name": "HSE06 supercell at one k-point, with the atoms held where r²SCAN+rVV10 left them after a search in PBEsol, and corrected for its size", "program": "VASP 6.6.1, with our DFT code for the band gap and the permittivities, and pydefect 0.10.1 for the correction"}, "notes": ["Charges from +2 to 0 were calculated, in a supercell of 48 atoms whose images lie 11.9 Å apart. There, at one mean-value k-point, away from Γ, VASP relaxed eleven defect structures with PBEsol, and then, with r²SCAN+rVV10, the best at each charge that the defect held. A relaxation stops, often at its first step in the second functional, once it is predicted to gain under 4 meV more in the first or 8 meV in the second, and that gain is counted. One that runs out of steps may have up to 50 meV left. The size correction (after Kumagai and Oba) uses a static permittivity of 9.0 to 14.0 by axis.", "Only the nearest neighbours are listed, so longer bonds may be left out.", "The remaining notes are on the crystal's structure and ground state.", "The gap in r²SCAN+rVV10 is typically 20 to 30% too narrow, by our tests."], "caution": "Some of these results are doubtful; see the notes after them.", "values": {"host_band_gap_eV": 1.42, "stable_charges": [2, 1, 0], "further_charges_may_be_stable": true, "transition_levels": [{"charges": "+2/+1", "above_valence_band_eV": 1.26, "below_conduction_band_eV": 0.16}, {"charges": "+1/0", "above_valence_band_eV": 1.39, "below_conduction_band_eV": 0.02}]}, "structure": {"cell": {"a": 12.818, "b": 15.461, "c": 6.367}, "sites": [["K", "8e", 0.25, 0.1766, 0.25], ["K", "8f", 0, 0.1741, 0.7263], ["Li", "8d", 0.3805, 0, 0], ["In", "8d", 0.1319, 0, 0], ["As", "8e", 0.25, 0.3987, 0.25], ["As", "8f", 0, 0.0984, 0.2312]], "relaxed_in": "r²SCAN+rVV10", "starting_structure": "a measured one from the Crystallography Open Database"}, "ground_state": {"method": "r²SCAN+rVV10", "program": "our DFT code", "energy_above_hull_meV_per_atom": 0, "magnetic_order": "none"}, "notes_on_the_results": {"notes": ["VASP then ran HSE06 on three of the defect's structures and on the perfect cell, with the atoms held. Those are the states that were stable in r²SCAN or might become so, and the hybrid hasn't tested any other charge. The valence-band top is the perfect cell's highest level, moved by r²SCAN's step from its k-point to the true top, and the gap of 1.4 eV is HSE06's by our DFT code.", "As the Fermi level rises through the gap, the defect's charge goes from +2 to +1, then 0. (+2/+1) lies 1.26 eV above the valence-band top and 0.16 eV below the conduction-band bottom. (+1/0) lies 1.39 eV above the valence-band top and 0.02 eV below the conduction-band bottom. No negative state was found to be stable in the gap.", "Counting from the valence-band top, the study from r²SCAN+rVV10's energies, in the same gap, has (+2/+1) at 1.14 eV; (+1/0) at 1.32 eV.", "At a charge of +2, it has 4 As at 2.72 Å, 1 Li at 3.06 Å and 2 In at 3.33 Å, where Li had 4 As at 2.75 to 2.79 Å, 1 Li at 3.06 Å and 3 In at 3.19 Å (of which 1 In is now 3.39 Å away). At a charge of +1, with one unpaired electron and 31% of the atoms' spin on one In, it has 4 As at 2.81 to 2.83 Å, 1 Li at 3.07 Å and 3 In at 3.31 to 3.36 Å, where Li had 4 As at 2.75 to 2.79 Å, 1 Li at 3.06 Å and 3 In at 3.19 Å. At a charge of 0, it has 4 As at 2.96 Å, 1 Li at 3.03 Å, 3 In at 3.29 to 3.35 Å and 4 K at 3.40 to 3.61 Å, where Li had 4 As at 2.75 to 2.79 Å, 1 Li at 3.06 Å, 3 In at 3.19 Å and 4 K at 3.42 to 3.58 Å.", "No run was made at a negative charge, since the search stops where PBEsol shows no level of the defect's own for more electrons, so such a state isn't ruled out.", "The charge +1 is stable by only 0.06 eV, which is within this method's error, so it may not be stable at all."], "on_the_method": {"known_error": "This sort of defect wasn't checked systematically, but donors' levels deeper than 0.1 eV were 0.3 eV from measured ones on average, and anion vacancies' 0.5 eV."}}, "run_times": {"this_property": ["Our DFT code, r²SCAN single point (24 atoms, 16 k-points): 22 s on 4 vCPUs (AMD EPYC).", "Our DFT code, r²SCAN single point (24 atoms, 72 k-points): 12 s on 16 vCPUs (AMD EPYC).", "Our DFT code, r²SCAN single point with band energies (24 atoms, 16 k-points, bands at 31 k-points): 12 s on 16 vCPUs (AMD EPYC).", "Our DFT code, r²SCAN single point with band energies, 3 runs (24 atoms, 16 k-points): from 27 s (bands at 9 k-points) to 31 s (bands at 5 k-points) on 4 vCPUs (AMD EPYC), summing to 86 s.", "Our DFT code, HSE06 single point with band energies (24 atoms, 45 k-points, bands at 1 k-point): 5.1 min on 32 vCPUs (AMD EPYC).", "Our DFT code, r²SCAN single point with band energies (24 atoms, 45 k-points, bands at 4 k-points): 12 s on 16 vCPUs (AMD EPYC).", "Our DFT code, r²SCAN DFPT Γ-point phonons, permittivity and Born charges with their ground state (24 atoms, 45 k-points, further k-points of its own for the field's response): 2.9 min on 16 vCPUs (AMD EPYC).", "pydefect, finite-size charge corrections, 10 runs: 2 to 3 s each on 4 vCPUs, summing to 23 s.", "Its runs, timed or not, include those on the perfect crystal, and the semilocal search for the defect's structures."]}}